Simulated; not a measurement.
{"formula": "Sc3Fe2Si3", "space_group": "Cmcm", "property": "electron–phonon coupling and superconductivity", "method": {"name": "An attempt at harmonic phonons and their coupling to the electrons by linear response in r²SCAN, without spin–orbit coupling, and then at the isotropic Eliashberg equations, with an assumed μ* of 0.13, the conventional value (arXiv:cond-mat/9604124), which we take at the phonons' root mean square energy", "program": "dft", "known_error": "In our tests on 39 superconductors it gave 0.3 to 5.5 times the measured transition temperature, and typically 1.3 times, on 20 its λ was typically 1.5 times the value inferred from experiment, and a few metals that hardly superconduct, or don't, got transitions of up to 12 K."}, "notes": ["The remaining notes are on the crystal's structure and ground state.", "r²SCAN puts the magnetic metals Cr, Fe and Co too low in energy beside many of their compounds, so one that has been made can seem unstable, most of all where that element is among its competing phases.", "r²SCAN can give a metal moments that are too large, or that the real one lacks, and can choose the wrong order."], "caution": "Some of these results are doubtful; see the notes after them.", "structure": {"cell": {"a": 3.964, "b": 9.935, "c": 13.013}, "sites": [["Sc", "4c", 0, 0.1347, 0.25], ["Sc", "8f", 0, 0.417, 0.1129], ["Fe", "8f", 0, 0.2849, 0.583], ["Si", "4c", 0, 0.8297, 0.25], ["Si", "8f", 0, 0.1137, 0.0403]], "relaxed_in": "r²SCAN", "starting_structure": "a calculated one from the Materials Project"}, "values": {"electron_phonon_coupling_lambda": null, "superconducting_temperature_K": null}, "ground_state": {"method": "r²SCAN", "program": "dft", "energy_above_hull_meV_per_atom": 4, "magnetic_order": "antiferromagnetic"}, "notes_on_the_results": {"notes": ["No value is given. The ground state has moments, which a run in PBEsol didn't keep, and this calculation is of the crystal without them.", "The run's numbers follow all the same. They may be far off.", "The DFT code relaxed the crystal again in r²SCAN, where its volume is 2.7% smaller. Linear response gave its harmonic phonons and their coupling to the electrons, on a mesh that stands for a supercell 12 Å wide. The electrons' smearing of 0.4 eV, with which the phonons were calculated, can hide a weak charge-density wave. For the sums over the Fermi surface, the phonons and their coupling were interpolated onto a much denser mesh.", "Coupling: λ = 0.22, with 0.39 states per eV per atom at r²SCAN's Fermi level. The phonons that couple have a logarithmic mean of 24.9 meV and a root mean square of 29.0 meV, so λ⟨ω²⟩ = 183 meV². That product goes inversely as the mass of the atoms that move, so it weighs light atoms most, and compares the strength of scattering only between crystals of like masses. The highest phonon is 53.9 meV.", "Phonons under 24.7 meV give half of λ. By wavevector, the 34% of the zone that couples most strongly gives half. The three lowest of the 48 branches give 13%. By the atoms that move, Sc gives 0.10, Fe gives 0.05 and Si gives 0.06.", "Transition: the isotropic Eliashberg equations give none down to 0.1 K with an assumed repulsion of μ* = 0.13, or even 0.10.", "The coupling makes the electrons 1 + λ = 1.22 times as heavy, and with that their heat capacity over the temperature is γ = 8.93 mJ/(mol K²) per formula unit. The bands alone give a plasma energy of E = 2.1 eV and a Fermi speed of v = 0.26 × 10⁶ m/s, in the mean over directions. With no isotropic transition, no gap, penetration depth or coherence length is given.", "With an eighth of the points on the mesh for the Fermi surface, λ comes out within 1%. The full mesh's density of states is within 3% of the converged one. The phonons' own mesh wasn't refined. The phonons were calculated directly at none of the wavevectors that would double the primitive cell, so an instability there could be missed."]}, "run_times": {"this_property": ["r²SCAN single point (16 atoms, 40 k-points): 18 s on 4 vCPUs (Intel Xeon).", "r²SCAN single point (16 atoms, 450 k-points): 19 s on 16 vCPUs (Intel Xeon).", "r²SCAN relaxation (16 atoms, 160 k-points, 6 steps): 10 s on 16 vCPUs (AMD EPYC).", "r²SCAN DFPT electron–phonon coupling with its ground state, Boltzmann resistivity and Eliashberg equations (16 atoms, 243 k-points, 9-point q-mesh, 4,608-point fine k- and q-mesh): 3.3 h on 60 vCPUs (Intel Xeon).", "Together these used 197 vCPU-hours."]}}